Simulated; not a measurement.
{"formula": "Sc6Rh2Al", "space_group": "Immm", "property": "electric field gradients and quadrupole couplings", "method": {"name": "r²SCAN", "program": "dft", "known_error": "In our tests on 74 crystals, 83 quadrupole couplings of various elements lay typically 10% from the measured ones, and within 25% four times in five, though small ones can be far off."}, "notes": ["The gradients are for atoms at rest. Vzz is the tensor's principal value of largest size. A coupling is the size of eQVzz/h, for the isotope's tabulated quadrupole moment Q (Stone, IAEA, INDC(NDS)-0833, 2021). A site's number counts its element's sites in the structure's order."], "caution": "Some of these results are doubtful; see the notes after them.", "structure": {"cell": {"a": 8.812, "b": 8.776, "c": 9.623}, "sites": [["Sc", "8l", 0, 0.2004, 0.1719], ["Sc", "8m", 0.3008, 0, 0.2394], ["Sc", "8n", 0.3175, 0.2848, 0], ["Rh", "4e", 0.1694, 0, 0], ["Rh", "4i", 0, 0, 0.3624], ["Al", "2b", 0, 0.5, 0.5], ["Al", "2d", 0.5, 0, 0.5]], "relaxed_in": "r²SCAN", "starting_structure": "a calculated one from the Alexandria database"}, "values": {"sites": {"Sc1": {"Vzz_1e21_V_per_m2": -1.24, "asymmetry": 0.01, "isotope": "45Sc", "quadrupole_coupling_size_MHz": 6.62, "highest_NQR_line_MHz": 1.42}, "Sc2": {"Vzz_1e21_V_per_m2": 2.85, "asymmetry": 0.44, "isotope": "45Sc", "quadrupole_coupling_size_MHz": 15.2, "highest_NQR_line_MHz": 3.19}, "Sc3": {"Vzz_1e21_V_per_m2": -3.57, "asymmetry": 0.07, "isotope": "45Sc", "quadrupole_coupling_size_MHz": 19.0, "highest_NQR_line_MHz": 4.06}, "Rh1": {"Vzz_1e21_V_per_m2": 15.9, "asymmetry": 0.14}, "Rh2": {"Vzz_1e21_V_per_m2": 8.58, "asymmetry": 0.76}, "Al1": {"Vzz_1e21_V_per_m2": 0.58, "asymmetry": 0.47, "Vzz_axis": "along c", "isotope": "27Al", "quadrupole_coupling_size_MHz": 2.06, "highest_NQR_line_MHz": 0.594}, "Al2": {"Vzz_1e21_V_per_m2": 0.99, "asymmetry": 0.99, "isotope": "27Al", "quadrupole_coupling_size_MHz": 3.52, "highest_NQR_line_MHz": 0.931}}}, "ground_state": {"method": "r²SCAN", "program": "dft", "energy_above_hull_meV_per_atom": 18, "magnetic_order": "none"}, "notes_on_the_results": {"notes": ["By Löwdin's projections, Al1's p orbital along the axis of Vzz holds 0.96 electrons, and the two across it 0.95 each on average; Al2's p orbital along the axis of Vzz holds 1.00 electrons, and the two across it 1.04 each on average. These counts move charge from anions to cations, so they compare only between sites with like neighbours, and to about 0.03 electron. In our tests an imbalance of under 0.2 electron followed the gradient poorly.", "At Sc1, Sc2, Sc3, Rh1 and Rh2, a coarser mesh of k-points may change the gradient by up to a quarter, or by 0.04 × 10²¹ V/m² where it is small.", "Where the asymmetry is near 1, Vzz's sign and axis say little."]}, "run_times": {"this_property": ["r²SCAN single point with electric field gradients, 2 runs (18 atoms): 12 s (256 k-points) and 22 s (500 k-points) on 16 vCPUs (AMD EPYC).", "r²SCAN single point (18 atoms, 256 k-points): 21 s on 16 vCPUs (AMD EPYC).", "Together these used 15 vCPU-minutes."]}}